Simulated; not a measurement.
{"formula": "Rb3TlF6", "space_group": "I4/mmm", "property": "surface energy and band edges", "of": {"face": "(2 1 3)", "terminations": ["half a plane of F, with F at 0.15 Å, Rb at 0.43 Å, half a plane of F at 0.85 Å and Rb at 0.98 Å beneath it as cut", "half a plane of F, with F at 0.15 Å, half a plane of F at 0.85 Å and Rb at 0.98 Å beneath it as cut"]}, "method": {"name": "r²SCAN on a slab", "program": "dft"}, "notes": ["The cut isn't flat, but goes round some atoms.", "The cut breaks 22.6 Rb–F (2.62 to 3.64 Å) bonds per nm², for the two new faces together.", "The slab's two sides differ, so its energy and stress are their means, and any pair of numbers is in the order of the terminations.", "The slab is bare and stoichiometric. A learned potential (PET-OMat) chose its cut.", "The values leave out spin–orbit coupling.", "The remaining notes are on the crystal's structure and ground state.", "A real form can lie above another if it is made at high pressure or temperature. DFT can also misrank two forms, as r²SCAN puts rutile above anatase, and hcp Co above bcc.", "The gap of a halide in r²SCAN is typically 25 to 35% too narrow, by our tests."], "caution": "Some of these results are doubtful; see the notes after them.", "structure": {"cell": {"a": 6.819, "c": 9.742}, "sites": [["Rb", "2a", 0, 0, 0], ["Rb", "4d", 0, 0.5, 0.25], ["Tl", "2b", 0, 0, 0.5], ["F", "4e", 0, 0, 0.269], ["F", "8j", 0.1876, 0.5, 0]], "relaxed_in": "r²SCAN", "starting_structure": "a calculated one from the Materials Project", "slab": {"atoms": 80, "thickness_A": 17.8, "surface_cell": {"a": 6.85, "b": 15.26, "gamma": 103.1}}}, "values": {"mean_surface_energy_J_per_m2": null, "ionisation_energy_eV": null, "electron_affinity_eV": null}, "ground_state": {"method": "r²SCAN", "program": "dft", "energy_above_hull_meV_per_atom": 103, "magnetic_order": "none"}, "notes_on_the_results": {"notes": ["As cut, the slab has an electric field inside, from a polar cut or from charge that passes between its sides, and it wasn't relaxed. Another termination of this face needn't have one. Such a field tilts a slab's levels, and makes its energy depend on its thickness. So its figures are unreliable, and none is given as a value.", "The remaining notes are on the crystal's structure and ground state.", "The crystal lies 103 meV per atom above another structure of this formula, one built by analogy with a form of Rb₃TlCl₆, in space group P2_1/c."], "on_the_method": {"known_error": "None applies, since it gives no value."}}, "run_times": {"this_property": ["The learned potential PET-OMat, first guess at the structure, which DFT may not use (10 atoms): 8 s on 4 vCPUs (Intel Xeon).", "The learned potential PET-OMat, screening and relaxations of candidate slabs, 4 runs (at most 128 atoms): from 1.9 min (1 face) to 10 min (12 faces) on 16 vCPUs, summing to 18 min.", "r²SCAN relaxation in a fixed cell, 7 runs (cell with vacuum): from 11 s (30 atoms, 9 k-points, 7 steps) to 2.0 min (80 atoms, 4 k-points, 16 steps) on 16 vCPUs, summing to 7.2 min.", "r²SCAN single point, 9 runs: from 34 s (50 atoms, 9 k-points, cell with vacuum) to 3.2 min (80 atoms, 32 k-points, cell with vacuum) on 16 vCPUs, summing to 11 min.", "r²SCAN single point, 6 runs: from 10 s (10 atoms, 45 k-points) to 65 s (30 atoms, 9 k-points, cell with vacuum) on 4 vCPUs (Intel Xeon), summing to 2.8 min.", "r²SCAN single point with band energies, 3 runs (cell with vacuum): from 43 s (50 atoms, 9 k-points, bands at 13 k-points) to 2.0 min (80 atoms, 6 k-points, bands at 14 k-points) on 16 vCPUs (Intel Xeon), summing to 3.7 min.", "r²SCAN single point with band energies (10 atoms, 3×3×3 k-mesh, bands at 1 k-point): 6 s on 4 vCPUs (Intel Xeon).", "HSE06 single point with band energies (10 atoms, 3×3×3 k-mesh, bands at 2 k-points): 10 s on 16 vCPUs (Intel Xeon).", "Together these used 11 vCPU-hours.", "These runs were for 5 cuts of its faces together."]}}